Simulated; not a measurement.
{"formula": "Na2CeMnS4", "space_group": "Imma", "property": "effective masses", "method": {"name": "r²SCAN without spin–orbit coupling or phonons, as the bare bands' conductivity masses, averaged over each edge's carriers at 300 K", "program": "The DFT code and BoltzTraP2 26.3.1"}, "notes": ["A carrier's mass is the harmonic mean over directions.", "The distance to the next band is the least at one k-point, among the states within 0.1 eV of the edge.", "The moments are held in their order, which a real crystal may have lost at 300 K. Another order, even of nearly the same energy, can halve or double a heavy mass.", "Values are capped at 50 mₑ. A heavier mass is only rough, and the interpolation's noise can make it far too light.", "The remaining notes are on the crystal's structure and ground state.", "r²SCAN leaves the 4f electron of trivalent Ce at the Fermi level, which can make an insulator a metal. A partly filled 4f shell has several states in r²SCAN, and a calculation can end in one that is up to 0.1 eV per atom above the lowest.", "r²SCAN can choose the wrong magnetic order, or give one to a crystal that really has none."], "caution": "Some of these results are doubtful; see the notes after them.", "values": {"electron_mass_mₑ": 25, "electron_masses_by_direction_mₑ": {"along b": 8.6, "along a": "over 50", "along c": "over 50"}, "electron_density_of_states_mass_mₑ": 33, "effective_density_of_conduction_states_at_300_K_per_cm3": 4.7e+21, "distance_to_the_next_conduction_band_of_its_spin_eV": 0.0, "hole_mass_mₑ": 1.5, "hole_masses_by_direction_mₑ": {"along a": 0.73, "along b": 1.7, "along c": "over 50"}, "hole_density_of_states_mass_mₑ": 3.0, "effective_density_of_valence_states_at_300_K_per_cm3": 1.3e+20, "distance_to_the_next_valence_band_of_its_spin_eV": 0.0}, "structure": {"cell": {"a": 7.72, "b": 8.07, "c": 11.03}, "sites": [["Na", "4a", 0, 0, 0], ["Na", "4c", 0.25, 0.25, 0.25], ["Ce", "4b", 0, 0, 0.5], ["Mn", "4d", 0.25, 0.25, 0.75], ["S", "8h", 0, 0.0281, 0.7437], ["S", "8i", 0.2404, 0.25, 0.507]], "relaxed_in": "r²SCAN", "starting_structure": "a calculated one from the Alexandria database"}, "ground_state": {"method": "r²SCAN", "program": "dft", "energy_above_hull_meV_per_atom": 33, "magnetic_order": "antiferromagnetic"}, "notes_on_the_results": {"notes": ["Electrons: 8.63 mₑ along b, 410 along a and 2400 along c, with a harmonic mean of 25.3. Their density-of-states mass, with all bands and valleys, is 32.6 mₑ. Two bands of one spin meet at the edge, to within 5 meV.", "Holes: 0.73 mₑ along a, 1.73 along b and 75 along c, with a harmonic mean of 1.54. Their density-of-states mass, with all bands and valleys, is 3.00 mₑ. At the edge's own wavevector, the next band of its spin lies 0.03 eV lower. Among the states within 0.1 eV of the edge, that vertical distance falls to zero.", "The gap of these bands, 0.39 eV, is well under HSE06's, 1.37, so their edges may be other states than the real ones, or have other shapes.", "The real crystal may be a metal, without these band edges.", "The conduction band may be cerium's 4f, which r²SCAN misplaces.", "The magnetic cell is twice as large as the crystal's primitive cell. That folds the bands, so the next band can be the same one, brought from another wavevector.", "The remaining notes are on the crystal's structure and ground state.", "Without a U, the gap in r²SCAN of a compound with moments on an open d shell can be several times too narrow.", "Its Ce comes out tetravalent, with no moment, which is doubtful in a compound without N, O, F or Cl: in our tests Ce was trivalent in all 30 such compounds that had a gap and a measured structure, though most of their formulas ask for that. So the real crystal, if it exists, may have moments on Ce, and then a narrower gap or none, whatever the method's usual error."], "on_the_method": {"known_error": "We have no test on magnets or on bands as narrow as its electrons', whose masses depend strongly on the functional, and whose real carriers often hop as small polarons."}}, "run_times": {"this_property": ["r²SCAN single point with band energies, 8 runs (32 atoms, 64 k-points, spin-polarised): from 58 s (bands at 1 k-point) to 5.0 min (bands at 160 k-points) on 16 vCPUs (Intel Xeon), summing to 23 min.", "BoltzTraP2, band interpolation and Boltzmann transport (32 atoms, 60 bands, 396 irreducible k-points): 11 s on 4 vCPUs (Intel Xeon).", "Together these used 6.0 vCPU-hours."]}}